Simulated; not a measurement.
{"formula": "C18H14CuN8", "space_group": "P-1", "property": "surface energy and band edges", "of": {"face": "(0 1 0)", "termination": "N, with C (out of CH) at 1.05 Å, N at 2.16 Å, H at 2.68 Å, H at 2.89 Å, C at 3.09 Å, C at 3.18 Å, H (out of CH) at 3.50 Å, C at 3.80 Å, C at 3.97 Å, CNH at 4.16 Å, H at 4.25 Å, C at 4.39 Å and C at 4.79 Å beneath it as cut"}, "method": {"name": "r²SCAN+rVV10 on a slab, with HSE06 for the band edges that are marked so", "program": "dft", "known_error": "Magnets with a gap are untested, and on ten faces of other crystals ionisation energies were on average 0.8 eV too low in r²SCAN and 0.4 eV off in HSE06, and up to 1.7 and 1.1 too low."}, "notes": ["The slab was started in the crystal's magnetic order, and no other was tried at the face.", "The band edges are the crystal's own, and leave out the face's states in the gap.", "Layers, chains or molecules can stay where the learned potential left them, with forces under the limit, so the outer atoms' moves are unsure.", "The moments are sizes, for each element's outermost atoms, however deep those lie. Each is within a sphere whose radius is about 0.4 of its atom's shortest bond, so a change in that bond at the face changes the value by that alone.", "The cut isn't flat, but goes round some atoms.", "The cut breaks 3.2 Cu–N (2.45 Å) bonds per nm², for the two new faces together.", "The slab's atoms weren't shaken in DFT, so any distortion that orders the orbitals at the face may have been missed. In our tests with a U on six faces whose ions have a choice of orbitals, shaking lowered two surface energies, by 12 and 23%.", "The slab is bare and stoichiometric. A learned potential (PET-OMat) chose its cut and starting positions, from which r²SCAN+rVV10 relaxed it, with its middle held. A reconstruction may have been missed.", "The remaining notes are on the crystal's structure and ground state.", "Without a U, the gap in r²SCAN+rVV10 of a compound with moments on an open d shell can be several times too narrow.", "r²SCAN+rVV10 can choose the wrong magnetic order, or give one to a crystal that really has none."], "caution": "Some of these results are doubtful; see the notes after them.", "values": {"surface_energy_J_per_m2": null, "ionisation_energy_eV": 6.22, "electron_affinity_eV": 4.31, "ionisation_energy_hse06_eV": 7.1, "electron_affinity_hse06_eV": 3.07, "gap_at_face_eV": 1.52, "filled_surface_states_above_valence_top_eV": 0.39, "tensile_surface_stress_averaged_over_directions_N_per_m": 0.0, "outer_atoms_move_out_from_slab_middle_A": {"N": -4.41}, "moment_within_spheres_of_topmost_atoms_μB": {"Cu": 0.69}, "their_moment_within_spheres_in_the_crystal_μB": {"Cu": 0.7}}, "structure": {"cell": {"a": 6.805, "b": 7.316, "c": 9.614, "alpha": 106.85, "beta": 105.08, "gamma": 95.49}, "sites": [["Cu", "1a", 0, 0, 0], ["C", "2i", 0.1962, 0.6362, 0.8927], ["C", "2i", 0.2005, 0.1882, 0.3321], ["C", "2i", 0.2349, 0.3255, 0.8718], ["C", "2i", 0.2729, 0.726, 0.3841], ["C", "2i", 0.2785, 0.6219, 0.2465], ["C", "2i", 0.3543, 0.2497, 0.4703], ["C", "2i", 0.4268, 0.074, 0.2021], ["C", "2i", 0.411, 0.8693, 0.6642], ["C", "2i", 0.4437, 0.7793, 0.5249], ["N", "2i", 0.1303, 0.7779, 0.9298], ["N", "2i", 0.206, 0.1734, 0.8873], ["N", "2i", 0.2343, 0.1007, 0.1992], ["N", "2i", 0.277, 0.4873, 0.8454], ["H", "2i", 0.0433, 0.2084, 0.3247], ["H", "2i", 0.1318, 0.7786, 0.3957], ["H", "2i", 0.1455, 0.5932, 0.1476], ["H", "2i", 0.3159, 0.3185, 0.5734], ["H", "2i", 0.2607, 0.9011, 0.6703], ["H", "2i", 0.45, 0.0019, 0.0941], ["H", "2i", 0.4128, 0.5624, 0.227]], "relaxed_in": "r²SCAN+rVV10", "starting_structure": "a measured one from the Crystallography Open Database", "slab": {"atoms": 123, "thickness_A": 20.6, "surface_cell": {"a": 6.81, "b": 9.61, "gamma": 74.9}}}, "ground_state": {"method": "r²SCAN+rVV10", "program": "dft", "energy_above_hull_meV_per_atom": 297, "magnetic_order": "ferromagnetic", "kind_of_order_is_decided_in_this_method": false}, "notes_on_the_results": {"notes": ["Relaxed in a learned potential, the crystal would itself distort in this face's cell. That may have lowered the surface energy by up to 0.03 J/m², so it isn't given as a value. The slab's free planes may have distorted too, so its other values are less sure.", "Relaxing moves N atoms by up to 5.4 Å, so the values are of a face that has rearranged, and may no longer end as it was cut.", "The remaining notes are on the crystal's structure and ground state.", "Its volume ends 8% smaller and its cell's a ends 6% shorter than in the measured structure from which it began. The calculation leaves out thermal and zero-point expansion.", "The magnetic order is undecided, since the lowest states are too close to rank with confidence."]}, "run_times": {"this_property": ["The learned potential PET-OMat, first guess at the structure, which DFT may not use (41 atoms): 19 s on 4 vCPUs (Intel Xeon).", "The learned potential PET-OMat, screening and relaxations of candidate slabs, 6 runs: from 8 s (at most 96 atoms) to 17 min (at most 200 atoms, 7 faces) on 16 vCPUs (AMD EPYC), summing to 54 min.", "r²SCAN+rVV10 relaxation in a fixed cell, 5 runs (spin-polarised, cell with vacuum): from 1.9 min (82 atoms, 6 k-points, 17 steps) to 6.4 min (164 atoms, 4 k-points, 17 steps) on 16 vCPUs (AMD EPYC), summing to 18 min.", "r²SCAN+rVV10 single point, 9 runs (spin-polarised): from 15 s (41 atoms, 36 k-points) to 82 s (164 atoms, 4 k-points, cell with vacuum) on 16 vCPUs (AMD EPYC), summing to 5.5 min.", "r²SCAN+rVV10 single point with band energies, 3 runs (spin-polarised): from 9 s (41 atoms, 18 k-points, bands at 1 k-point) to 2.4 min (123 atoms, 9 k-points, bands at 17 k-points, cell with vacuum) on 16 vCPUs (AMD EPYC), summing to 4.2 min.", "HSE06 single point with band energies (41 atoms, 18 k-points, bands at 1 k-point, spin-polarised): 37 s on 16 vCPUs (AMD EPYC).", "HSE06 single point (82 atoms, 4 k-points, spin-polarised, cell with vacuum): 74 s on 16 vCPUs (AMD EPYC).", "Together these used 22 vCPU-hours.", "These runs were for 3 cuts of its faces together."]}}